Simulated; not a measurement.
{"formula": "Mg2TeS", "space_group": "R3m", "property": "Seebeck coefficient against doping and temperature", "of": {"carriers": "holes"}, "method": {"name": "Boltzmann equation at a constant relaxation time, on HSE06's bands with spin–orbit coupling, as our own script fitted them to its levels and r²SCAN's", "program": "The DFT code and BoltzTraP2 26.3.1", "known_error": "In our only tests with gaps over 1 eV in r²SCAN, on three oxides and TiCoSb, whose gaps reach 2.2 eV, it fell short of all 14 measured coefficients, typically by a third."}, "notes": ["BoltzTraP2 interpolated the bands from 122 k-points that symmetry leaves distinct, and misses further points near the edges by about 1 meV.", "Each mass is that of one parabolic band with as many holes and the same conductivity or Seebeck coefficient.", "While one sign of carrier conducts, the coefficient depends on how the relaxation time changes with energy, and not on its length. The second set of values has scattering in proportion to the density of states, which in doped crystals missed measurements by more, nearly always falling short, and sometimes had the wrong sign.", "The highest power factor is sought among the dopings of 10¹⁷ to 10²¹ per cm³ that give the coefficient the carriers' own sign, and leave the Fermi level within 0.5 eV of the gap.", "Doping only moves the Fermi level in the static crystal's bands, which is crude at 10²¹ per cm³. Phonon drag and polarons are left out, and whether the crystal can be so doped or so heated isn't calculated.", "The remaining notes are on the crystal's structure and ground state.", "The gap in r²SCAN+rVV10 is typically 20 to 30% too narrow, by our tests.", "With spin–orbit coupling a gap in r²SCAN+rVV10 is usually too narrow, so it needn't be nearer the real one than the gap without."], "caution": "Some of these results are doubtful; see the notes after them.", "structure": {"cell": {"a": 4.26, "c": 21.056}, "sites": [["Mg", "3a", 0, 0, 0], ["Mg", "3a", 0, 0, 0.4805], ["Te", "3a", 0, 0, 0.6124], ["S", "3a", 0, 0, 0.1159]], "relaxed_in": "r²SCAN+rVV10", "starting_structure": "a calculated one from the Materials Project"}, "values": {"net_doping_per_cm3": [1e+18, 1e+19, 1e+20, 1e+21], "seebeck_coefficient_microvolt_per_K": {"300 K": [490, 294, 111, 17], "600 K": [562, 364, 170, 39], "900 K": [604, 406, 211, 66]}, "seebeck_coefficient_with_scattering_by_density_of_states_microvolt_per_K": {"300 K": [440, 249, 90, 0], "600 K": [527, 330, 141, 5], "900 K": [568, 370, 176, 18]}, "seebeck_coefficient_by_axis_microvolt_per_K": {"a": {"300 K": [490, 294, 112, 17], "600 K": [562, 364, 170, 39], "900 K": [604, 406, 211, 65]}, "c": {"300 K": [412, 214, 26, 57], "600 K": [483, 285, 98, 122], "900 K": [556, 359, 183, 172]}}, "conductivity_over_relaxation_time_1e18_per_ohm_m_s": {"300 K": [0.056, 0.55, 5.0, 25], "600 K": [0.047, 0.47, 4.4, 25], "900 K": [0.041, 0.41, 3.8, 24]}, "conductivity_over_relaxation_time_by_axis_1e18_per_ohm_m_s": {"a": {"300 K": [0.083, 0.82, 7.5, 37], "600 K": [0.071, 0.7, 6.6, 37], "900 K": [0.061, 0.61, 5.7, 36]}, "c": {"300 K": [0.0011, 0.01, 0.043, 0.14], "600 K": [0.00049, 0.0047, 0.03, 0.16], "900 K": [0.00031, 0.003, 0.024, 0.19]}}, "fermi_level_below_the_valence_band_top_eV": {"300 K": [-0.08, -0.02, 0.07, 0.35], "600 K": [-0.22, -0.1, 0.04, 0.35], "900 K": [-0.38, -0.2, 0.0, 0.33]}, "conductivity_mass_in_electron_masses": {"300 K": [0.51, 0.51, 0.56, 1.1], "600 K": [0.59, 0.6, 0.64, 1.1], "900 K": [0.69, 0.69, 0.73, 1.2]}, "seebeck_mass_in_electron_masses": {"300 K": [0.97, 0.97, 0.88, 0.57], "600 K": [0.85, 0.84, 0.79, 0.65], "900 K": [0.78, 0.78, 0.76, 0.75]}, "highest_power_factor_over_relaxation_time_1e10_W_per_m_K2_s": {"300 K": 7.0, "600 K": 13, "900 K": 18}, "doping_at_that_power_factor_per_cm3": {"300 K": 5e+19, "600 K": 1e+20, "900 K": 2e+20}, "seebeck_coefficient_at_that_power_factor_microvolt_per_K": {"300 K": 163, "600 K": 173, "900 K": 177}, "gap_of_these_bands_eV": 2.06}, "ground_state": {"method": "r²SCAN+rVV10", "program": "dft", "energy_above_hull_meV_per_atom": 97, "magnetic_order": "none"}, "notes_on_the_results": {"notes": ["The bands are r²SCAN's, corrected by a fit to HSE06's own levels at 56 k-points. Near the edges the fit misses a point that is left out of it by about 1 meV, on average.", "The bands have a gap of 2.06 eV, against a gap of 1.84 eV in r²SCAN with spin–orbit coupling.", "Within 0.3 eV of their top, the valence bands have maxima at Γ (one valley).", "The values without an axis are for grains of all orientations side by side. It can conduct under 5% as well along c as it does at best, so the coefficient there is of little use.", "The remaining notes are on the crystal's structure and ground state.", "Another structure of this formula, one from Alexandria in space group I-42d, lies 42 meV per atom below the crystal."]}, "run_times": {"this_property": ["r²SCAN single point, 2 runs (4 atoms): 5 s (108 k-points) and 6 s (392 k-points) on 4 vCPUs (AMD EPYC).", "r²SCAN single point with band energies, 2 runs (4 atoms, 108 k-points): 7 s (bands at 3 k-points) and 8 s (bands at 68 k-points) on 4 vCPUs (AMD EPYC).", "r²SCAN+SOC single point with band energies, 5 runs (4 atoms, 108 k-points): from 13 s (bands at 4 k-points) to 33 s (bands at 48 k-points) on 4 vCPUs (Intel Xeon), summing to 2.1 min.", "Gaussian-process model of a hybrid's correction to the bands, 3 runs: 1 to 2 s each on 4 vCPUs (AMD EPYC), summing to 5 s.", "HSE06+SOC single point with band energies, 2 runs (4 atoms, 49 k-points, light settings): 86 s (bands at 28 k-points) and 95 s (bands at 20 k-points) on 16 vCPUs (Intel Xeon).", "BoltzTraP2, band interpolation and Boltzmann transport (4 atoms, 6 bands, 122 irreducible k-points): 3 s on 4 vCPUs (AMD EPYC).", "BoltzTraP2, band interpolation and search for valleys (4 atoms, 6 bands, 122 irreducible k-points): 2 s on 4 vCPUs (AMD EPYC).", "Together these used 59 vCPU-minutes."]}}